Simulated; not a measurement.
{"material": "amorphous SiO₂/largely crystalline HfO₂ with an oxide layer of 50% Ba and 50% Pa", "family": "dipole layers between amorphous silica and largely crystalline hafnia", "design": {"dopant": "Ba", "codopant": "Pa", "share": 50}, "added_cations_1e14_per_cm2": {"Ba": 3.63, "Pa": 3.63}, "method": "Learned potentials made this structure. NEP89 quenched the two films, and PET-MAD relaxed them, and then, with every mass set to 25 u, melted the middle of the stack at 5000 K, held it at 3200 K for 4.5 ps, cooled it to 1400 K in 9 ps and then to 100 K, and relaxed it. r²SCAN at 500 eV (PAW, Γ point, dipole correction) then relaxed it for up to 12 steps, towards 0.12 eV/Å. Atoms tagged 0 stayed where the potentials put them, and those tagged 2 moved as one body. The undoped stacks' and crystalline oxides' values were calculated beforehand in the DFT code, with the same PAW files. A threshold shift is the vacuum step of a blank, which is the same stack with a layer of HfO₂, less this stack's.", "check_against_measurements": "This method missed its check: for six elements, differences between mean shifts were 0.32 V off, where 0.25 was allowed and predicting no change gives 0.44. That supports a large change's direction, and not its size. The other quantities are unchecked. No measured shift was compared for Ba. No measured shift was compared for Pa.", "limits": "There is no silicon channel, gate metal or fixed charge, and the layer was put at the interface by hand. The potentials have no explicit long-range electrostatics. PET-MAD's energies favour large dipoles more than r²SCAN's do, so it probably exaggerates differences between layers. The slab's free faces can set its gap. The melt's height is fixed by an assumed volume for each oxide, which the added thickness mostly repeats.", "note": "This is one small glass. Its step scatters from glass to glass by 0.6 to 1.2 V, depending on the layer, so only the mean of many is a prediction. A state's shares are as the DFT code divides it among the atoms, and another division would give other shares.", "zero_of_the_shifts": "The blank only adds HfO₂ to HfO₂, which should shift nothing, yet its vacuum step lies 0.26 ± 0.05 V from that of the stack with no layer, for an unknown cause. So the zero of these shifts is unsure by about that much, and those from the blank were mostly more negative than the measured ones.", "threshold_shift_of_all_cells_V": {"mean": -0.665, "standard_error": 0.073, "cells": 128, "mean_from_the_stack_with_no_layer": -0.401}, "r2SCAN": {"vacuum_step_hafnia_less_silica_eV": -1.316, "slab_gap_eV": 2.832, "highest_filled_state_shares": {"O": 0.66, "Si": 0.01, "Hf": 0.0, "Pa": 0.32, "Ba": 0.02}, "lowest_empty_state_shares": {"O": 0.11, "Si": 0.0, "Hf": 0.0, "Pa": 0.88, "Ba": 0.0}, "threshold_shift_V": -0.513, "largest_force_left_eV_per_angstrom": 0.103, "dopants": {"Ba": {"effective_coordination_number": 5.43, "oxygen_bond_angstrom": 2.699, "share_of_its_oxygens_on_Si": 0.38, "share_of_its_oxygens_on_Hf": 0.62}, "Pa": {"effective_coordination_number": 5.6, "oxygen_bond_angstrom": 2.172, "share_of_its_oxygens_on_Si": 0.23, "share_of_its_oxygens_on_Hf": 0.68}}, "Si_O_Si_bridges": 42, "oxygens_on_one_Si": 12, "O_O_bonds": 0}, "structure_from_the_learned_potentials": {"cell_angstrom": [10.5, 10.5, 30.0], "elements": "O O Si O O Si O O O O Si Si O Si O O Si Si Si O Si O O O Si Si O O O O Si Si O O O O Si O O O O O Si O Si Si O Si O O O O Si O O O O O O O O Si O Si Si Si O O Si O O O O O Hf O O O O O O Hf Hf Hf Hf O Hf Hf O O O O O O O Hf O Hf O O O O O O Hf O Hf Hf O O Hf O Hf O O O O O Hf Hf Hf O O Hf O O O Hf O O O Hf Hf O O Hf O O O O Hf Hf O O O O O Pa O Ba Pa O Ba O O O O Ba Pa Pa O O Ba O O O", "tags": "1001110011011110011100101001010001101000000101000011000101100111111101012112212121111221111122222121122112221122212211111111222211122122121122221111111111111111111111", "positions_angstrom": [[5.772, 7.144, 14.081], [4.109, 6.675, 7.514], [1.584, 4.051, 8.037], [1.471, 9.672, 17.391], [0.597, 2.136, 10.426], [1.933, 3.031, 10.646], [2.352, 7.379, 5.761], [8.678, 5.124, 7.654], [3.271, 2.225, 10.185], [8.841, 3.374, 9.734], [1.629, 8.667, 6.482], [7.724, 4.386, 17.282], [3.478, 7.74, 12.95], [1.372, 9.181, 9.547], [7.683, 5.726, 10.934], [1.655, 8.47, 8.108], [7.398, 9.168, 8.57], [5.136, 7.57, 12.7], [9.112, 9.977, 10.835], [5.558, 2.478, 16.881], [3.836, 0.393, 6.339], [2.869, 3.189, 7.569], [1.951, 3.396, 12.204], [0.127, 3.354, 7.873], [10.272, 9.706, 13.618], [7.943, 5.652, 6.29], [7.91, 9.407, 5.47], [10.317, 9.489, 9.845], [6.96, 10.434, 7.65], [1.936, 8.357, 10.856], [5.672, 6.67, 7.934], [6.789, 10.482, 6.03], [5.194, 10.15, 5.789], [2.127, 0.073, 9.551], [5.588, 9.14, 12.319], [5.534, 3.272, 6.696], [2.421, 8.813, 12.368], [0.074, 8.82, 5.994], [6.182, 8.06, 8.63], [6.534, 6.389, 6.603], [7.602, 4.289, 5.418], [2.514, 9.981, 6.087], [3.943, 3.288, 6.34], [4.746, 0.064, 10.258], [9.007, 8.393, 6.196], [4.837, 10.486, 11.867], [3.984, 0.674, 7.945], [2.973, 6.073, 6.508], [8.116, 2.613, 7.321], [3.692, 1.853, 5.585], [1.761, 4.324, 9.655], [5.254, 6.594, 11.381], [9.042, 3.619, 8.169], [3.614, 4.779, 5.686], [7.008, 1.477, 5.385], [3.188, 2.517, 15.933], [8.846, 6.849, 5.643], [9.47, 9.328, 14.93], [8.863, 1.052, 11.002], [8.65, 8.45, 7.794], [5.913, 5.393, 8.902], [3.549, 0.798, 9.463], [9.356, 9.276, 12.271], [9.578, 2.486, 10.886], [5.48, 3.031, 12.655], [6.165, 5.421, 10.627], [1.139, 8.737, 13.359], [5.638, 3.959, 11.319], [7.038, 2.917, 6.155], [7.775, 9.451, 10.098], [1.665, 5.462, 7.259], [4.143, 3.201, 13.61], [0.477, 5.992, 24.609], [3.218, 10.29, 12.336], [2.949, 4.257, 20.481], [8.118, 7.733, 22.6], [5.397, 0.738, 22.795], [6.376, 0.738, 18.733], [8.162, 2.481, 24.554], [6.477, 9.407, 20.62], [0.472, 2.492, 24.614], [0.13, 2.209, 19.297], [2.851, 7.502, 20.395], [2.843, 0.576, 16.925], [5.083, 9.39, 18.832], [0.47, 9.495, 24.615], [6.87, 4.232, 24.182], [5.313, 2.534, 18.903], [8.696, 5.583, 17.757], [6.512, 3.478, 13.849], [6.643, 2.572, 20.635], [6.769, 6.125, 20.483], [8.118, 4.23, 22.596], [8.162, 9.478, 24.56], [5.397, 4.238, 22.791], [1.62, 7.743, 24.186], [0.147, 0.74, 22.798], [0.082, 9.48, 18.804], [2.867, 7.749, 22.599], [4.139, 2.48, 20.935], [1.025, 7.985, 19.732], [8.117, 0.73, 22.602], [5.397, 7.741, 22.793], [4.029, 5.931, 21.016], [2.797, 0.894, 20.562], [0.145, 7.742, 22.799], [4.282, 2.488, 23.081], [6.868, 7.733, 24.184], [3.724, 9.504, 20.807], [3.543, 5.069, 15.937], [1.618, 0.742, 24.189], [8.167, 5.977, 24.555], [9.533, 2.487, 23.083], [9.272, 0.697, 18.621], [5.721, 2.486, 24.609], [2.913, 9.494, 24.559], [1.619, 2.68, 20.572], [9.25, 2.521, 20.832], [7.749, 4.476, 20.534], [10.461, 6.151, 18.898], [5.025, 3.784, 15.49], [1.696, 5.69, 19.992], [6.703, 8.338, 18.352], [7.72, 7.843, 20.064], [2.868, 4.241, 22.595], [2.918, 5.993, 24.55], [2.915, 2.496, 24.557], [9.535, 5.987, 23.082], [0.775, 3.324, 15.016], [3.852, 7.805, 18.754], [9.348, 5.814, 20.685], [9.531, 9.49, 23.086], [6.866, 0.733, 24.186], [9.109, 9.473, 20.798], [5.724, 5.986, 24.605], [4.285, 5.989, 23.077], [3.68, 3.834, 18.641], [0.147, 4.237, 22.797], [8.508, 3.137, 16.601], [8.524, 1.601, 14.3], [1.622, 4.24, 24.184], [4.28, 9.49, 23.084], [5.72, 9.486, 24.612], [2.868, 0.747, 22.602], [5.47, 1.389, 12.386], [1.417, 1.966, 17.684], [0.163, 4.056, 18.568], [7.73, 0.704, 20.423], [6.982, 3.885, 18.666], [7.806, 7.314, 15.706], [1.87, 4.05, 16.923], [3.824, 0.92, 18.826], [9.839, 6.079, 11.706], [9.544, 3.427, 12.178], [2.511, 0.28, 14.967], [9.277, 7.915, 18.61], [9.13, 5.412, 14.229], [7.6, 0.604, 16.398], [2.069, 1.972, 13.867], [8.894, 3.459, 14.339], [4.469, 9.808, 16.927], [0.394, 0.708, 13.349], [3.125, 7.668, 15.986], [6.605, 4.936, 16.222], [1.0, 0.33, 19.986], [1.186, 6.046, 17.193]]}, "structure_after_r2SCAN": {"cell_angstrom": [10.5, 10.5, 30.0], "elements": "O O Si O O Si O O O O Si Si O Si O O Si Si Si O Si O O O Si Si O O O O Si Si O O O O Si O O O O O Si O Si Si O Si O O O O Si O O O O O O O O Si O Si Si Si O O Si O O O O O Hf O O O O O O Hf Hf Hf Hf O Hf Hf O O O O O O O Hf O Hf O O O O O O Hf O Hf Hf O O Hf O Hf O O O O O Hf Hf Hf O O Hf O O O Hf O O O Hf Hf O O Hf O O O O Hf Hf O O O O O Pa O Ba Pa O Ba O O O O Ba Pa Pa O O Ba O O O", "tags": "1001110011011110011100101001010001101000000101000011000101100111111101012112212121111221111122222121122112221122212211111111222211122122121122221111111111111111111111", "positions_angstrom": [[5.858, 7.09, 14.062], [4.109, 6.675, 7.514], [1.584, 4.051, 8.037], [1.81, 9.499, 17.217], [0.673, 2.128, 10.347], [2.011, 3.01, 10.609], [2.352, 7.379, 5.761], [8.678, 5.124, 7.654], [3.359, 2.2, 10.165], [8.85, 3.33, 9.722], [1.629, 8.667, 6.482], [7.96, 4.207, 17.191], [3.573, 7.653, 12.878], [1.411, 9.167, 9.549], [7.779, 5.748, 10.831], [1.655, 8.47, 8.108], [7.398, 9.168, 8.57], [5.231, 7.47, 12.659], [9.164, 9.985, 10.819], [5.834, 2.29, 16.675], [3.836, 0.393, 6.339], [2.869, 3.189, 7.569], [2.077, 3.315, 12.171], [0.127, 3.354, 7.873], [10.417, 9.667, 13.541], [7.943, 5.652, 6.29], [7.91, 9.407, 5.47], [10.361, 9.502, 9.824], [6.96, 10.434, 7.65], [1.985, 8.283, 10.809], [5.672, 6.67, 7.934], [6.789, 10.482, 6.03], [5.194, 10.15, 5.789], [2.194, 0.041, 9.611], [5.705, 9.021, 12.235], [5.534, 3.272, 6.696], [2.522, 8.732, 12.304], [0.074, 8.82, 5.994], [6.182, 8.06, 8.63], [6.534, 6.389, 6.603], [7.602, 4.289, 5.418], [2.514, 9.981, 6.087], [3.943, 3.288, 6.34], [4.84, -0.01, 10.18], [9.007, 8.393, 6.196], [4.969, 10.371, 11.781], [3.984, 0.674, 7.945], [2.973, 6.073, 6.508], [8.116, 2.613, 7.321], [3.692, 1.853, 5.585], [1.814, 4.321, 9.648], [5.327, 6.449, 11.393], [9.042, 3.619, 8.169], [3.614, 4.779, 5.686], [7.008, 1.477, 5.385], [3.456, 2.363, 15.708], [8.846, 6.849, 5.643], [9.636, 9.3, 14.871], [8.956, 1.06, 11.029], [8.65, 8.45, 7.794], [5.913, 5.393, 8.902], [3.612, 0.759, 9.47], [9.432, 9.254, 12.24], [9.67, 2.489, 10.847], [5.678, 2.918, 12.508], [6.273, 5.361, 10.572], [1.236, 8.645, 13.285], [5.841, 3.841, 11.181], [7.038, 2.917, 6.155], [7.811, 9.49, 10.085], [1.665, 5.462, 7.259], [4.347, 3.104, 13.448], [0.832, 5.799, 24.373], [3.347, 10.195, 12.248], [3.269, 4.073, 20.263], [8.472, 7.54, 22.365], [5.751, 0.545, 22.56], [6.681, 0.544, 18.552], [8.516, 2.289, 24.319], [6.839, 9.22, 20.411], [0.826, 2.299, 24.378], [0.478, 2.027, 19.088], [3.187, 7.311, 20.176], [3.165, 0.406, 16.73], [5.409, 9.189, 18.639], [0.824, 9.302, 24.38], [7.224, 4.04, 23.946], [5.599, 2.318, 18.724], [8.883, 5.347, 17.889], [6.73, 3.364, 13.681], [7.007, 2.357, 20.43], [7.125, 5.928, 20.355], [8.472, 4.038, 22.361], [8.516, 9.286, 24.325], [5.751, 4.045, 22.556], [1.974, 7.55, 23.951], [0.501, 0.547, 22.562], [0.401, 9.295, 18.61], [3.222, 7.556, 22.364], [4.481, 2.295, 20.696], [1.348, 7.799, 19.528], [8.472, 0.537, 22.366], [5.751, 7.548, 22.558], [4.366, 5.739, 20.779], [3.116, 0.7, 20.346], [0.499, 7.55, 22.564], [4.636, 2.296, 22.846], [7.222, 7.541, 23.949], [4.086, 9.311, 20.575], [3.863, 4.918, 15.84], [1.972, 0.55, 23.954], [8.521, 5.784, 24.32], [9.887, 2.294, 22.848], [9.594, 0.521, 18.442], [6.075, 2.293, 24.373], [3.267, 9.301, 24.324], [1.954, 2.485, 20.377], [9.584, 2.335, 20.602], [8.114, 4.3, 20.288], [10.788, 5.997, 18.737], [5.293, 3.618, 15.319], [2.052, 5.52, 19.751], [6.992, 8.074, 18.175], [8.062, 7.638, 19.889], [3.222, 4.048, 22.36], [3.272, 5.8, 24.315], [3.27, 2.303, 24.322], [9.889, 5.794, 22.847], [1.063, 3.207, 14.916], [4.155, 7.621, 18.521], [9.713, 5.664, 20.543], [9.885, 9.297, 22.851], [7.221, 0.54, 23.951], [9.464, 9.275, 20.571], [6.078, 5.794, 24.37], [4.639, 5.797, 22.842], [3.944, 3.611, 18.416], [0.501, 4.045, 22.562], [8.822, 3.007, 16.544], [8.768, 1.599, 14.152], [1.977, 4.048, 23.949], [4.635, 9.297, 22.849], [6.074, 9.293, 24.377], [3.222, 0.554, 22.367], [5.637, 1.265, 12.28], [1.749, 1.787, 17.5], [0.54, 3.895, 18.394], [8.085, 0.521, 20.192], [7.109, 3.739, 18.503], [7.999, 7.194, 15.677], [2.165, 3.918, 16.764], [4.128, 0.718, 18.62], [9.937, 6.154, 11.67], [9.698, 3.472, 12.107], [2.757, 0.111, 14.793], [9.593, 7.741, 18.378], [9.33, 5.432, 14.153], [7.9, 0.473, 16.178], [2.316, 1.846, 13.766], [9.104, 3.46, 14.262], [4.797, 9.642, 16.733], [0.609, 0.626, 13.243], [3.407, 7.514, 15.814], [6.948, 4.756, 16.033], [1.324, 0.145, 19.791], [1.405, 5.891, 16.975]]}, "run_times": ["melt and quench of 2 cells with the learned potential PET-MAD, 64 runs (166 atoms): 2,533 to 7,048 s each on 4 vCPUs (AMD EPYC, Intel Xeon).", "r²SCAN relaxation, 128 runs (166 atoms): 292 to 1,799 s each on 16 vCPUs (AMD EPYC, Intel Xeon).", "HSE06 single point, 4 runs (166 atoms): 450 to 884 s each on 16 vCPUs (AMD EPYC, Intel Xeon)."]}